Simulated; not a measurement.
{"formula": "SrIn2", "space_group": "P6_3/mmc", "property": "shifts of the vibrations at Γ with pressure", "method": {"name": "harmonic modes at Γ, from force constants by perturbation theory in r²SCAN, in cells with 2% less and more volume, with the shape and atoms relaxed", "program": "The DFT code, with our own scripts for the modes and their slopes", "known_error": "In our only test on a metal, Sb, the slope was nearly twice the measured one, while in 14 insulators without moments, half of 62 measured slopes, all under 10 cm⁻¹ per GPa, were met within 0.4."}, "notes": ["A Grüneisen parameter is −d ln ν/d ln V, and a slope is that times the frequency over the bulk modulus, both at zero pressure and 0 K.", "In our tests, two codes' Grüneisen parameters differed by up to 0.15 for lines above 170 cm⁻¹, and mostly by up to 0.4 for those from 90 to 150, and none under 90 was compared. For a line near 90 cm⁻¹ that pressure softens fast, they were −5.9 and −4.4.", "In our tests on 20 non-magnetic metals in r²SCAN, 1.5 times the k-points along each axis changed the highest line's Grüneisen parameter by 3% or less in 18, and by 10 and 14% in the other two.", "The k-points can move a metal's low modes far: in our tests a denser mesh raised one by half in one metal, and made a large imaginary one real in another."], "caution": "Some of these results are doubtful; see the notes after them.", "values": {"highest_mode_slope_cm-1_per_GPa": 5.6, "highest_mode_gruneisen_parameter": 1.4, "least_gruneisen_parameter_of_modes_from_50_cm-1": 0.9, "modes": [{"frequency_cm-1": 74, "symmetry": "E2u", "allowed_in": "neither Raman nor infrared", "gruneisen_parameter": 1.4, "slope_cm-1_per_GPa": 2.7, "kinetic_energy_and_motion": "In 100%"}, {"frequency_cm-1": 84, "symmetry": "B2u", "allowed_in": "neither Raman nor infrared", "gruneisen_parameter": 2.5, "slope_cm-1_per_GPa": 5.5, "kinetic_energy_and_motion": "In 100%"}, {"frequency_cm-1": 96, "symmetry": "E2g", "allowed_in": "Raman", "gruneisen_parameter": 1.8, "slope_cm-1_per_GPa": 4.5, "kinetic_energy_and_motion": "Sr 79%, In 21%"}, {"frequency_cm-1": 97, "symmetry": "B1g", "allowed_in": "neither Raman nor infrared", "gruneisen_parameter": 0.9, "slope_cm-1_per_GPa": 2.2, "kinetic_energy_and_motion": "In 98%"}, {"frequency_cm-1": 104, "symmetry": "A1g", "allowed_in": "Raman", "gruneisen_parameter": 1.2, "slope_cm-1_per_GPa": 3.2, "kinetic_energy_and_motion": "In 100%"}, {"frequency_cm-1": 105, "symmetry": "A2u", "allowed_in": "infrared", "gruneisen_parameter": 1.7, "slope_cm-1_per_GPa": 4.7, "kinetic_energy_and_motion": "Sr 72%, In 28%"}, {"frequency_cm-1": 125, "symmetry": "E1u", "allowed_in": "infrared", "gruneisen_parameter": 1.6, "slope_cm-1_per_GPa": 5.4, "kinetic_energy_and_motion": "Sr 72%, In 28%"}, {"frequency_cm-1": 139, "symmetry": "B1g", "allowed_in": "neither Raman nor infrared", "gruneisen_parameter": 1.4, "slope_cm-1_per_GPa": 5.1, "kinetic_energy_and_motion": "Sr 98%"}, {"frequency_cm-1": 146, "symmetry": "E1g", "allowed_in": "Raman", "gruneisen_parameter": 1.3, "slope_cm-1_per_GPa": 4.9, "kinetic_energy_and_motion": "In 100%"}, {"frequency_cm-1": 151, "symmetry": "E2g", "allowed_in": "Raman", "gruneisen_parameter": 1.4, "slope_cm-1_per_GPa": 5.6, "kinetic_energy_and_motion": "In 79%, Sr 21%"}], "bulk_modulus_GPa": 38, "percent_change_of_axes_for_1_percent_of_volume": {"a": 0.25, "c": 0.49}}, "structure": {"cell": {"a": 5.038, "c": 8.136}, "sites": [["Sr", "2b", 0, 0, 0.25], ["In", "4f", "1/3", "2/3", 0.0471]], "relaxed_in": "r²SCAN", "starting_structure": "a calculated one from the Materials Project"}, "ground_state": {"method": "r²SCAN", "program": "dft", "energy_above_hull_meV_per_atom": 0, "magnetic_order": "none"}, "notes_on_the_results": {"notes": ["If it's really a metal, free electrons largely hide the infrared lines.", "A separate calculation of its harmonic spectrum, by frozen waves, found no imaginary mode at its own wavevectors.", "The remaining notes are on the crystal's structure and ground state.", "Learned potentials relaxed some other structures of this formula and put them higher, and DFT didn't calculate them, so one may still be lower."]}, "run_times": {"this_property": ["r²SCAN relaxation in a fixed cell, 5 runs (6 atoms, 600 k-points): from 6 s (1 step) to 9 s (3 steps) on 16 vCPUs (AMD EPYC), summing to 37 s.", "r²SCAN DFPT Γ-point phonons with their ground state, 3 runs (6 atoms, 600 k-points): 1.7 to 1.9 min each on 16 vCPUs (AMD EPYC), summing to 5.5 min.", "Together these used 98 vCPU-minutes."]}}